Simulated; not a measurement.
{"formula": "Ca3Y2Si3O12", "space_group": "Ia-3d", "property": "phonon spectrum", "method": {"name": "harmonic phonons by finite displacements in r²SCAN", "program": "The DFT code for the forces and phonopy 4.13 for the interpolation, with our own scripts for the force constants and sums", "known_error": "In our tests of r²SCAN on insulators without moments, the highest optical frequency at Γ, without any longitudinal shift, was typically 1.3% from the measured one (91 crystals) and the entropy at 298 K 1.2% (62), with nine in ten within about 6 and 4%, but one soft polar mode was 30% too low."}, "notes": ["The force constants are from frozen waves at 2 distinct wavevectors, on a superlattice that is at least 12 Å across.", "The LO–TO splitting is from Born charges and ε∞ found by perturbation theory with r²SCAN.", "The sums over the modes are given whether or not the crystal survives to each temperature, and leave out anharmonicity and thermal expansion.", "An instability between the calculated wavevectors could be missed, as could a weak one to a uniform strain.", "The Debye temperature is that of a Debye spectrum with the same mean frequency, and can lie far from the usual one, which rests on the sound waves.", "The dispersion's lines are in the reciprocal axes of the conventional cell, and run from Γ up to the wave that doubles the primitive cell. A point with * is interpolated, which is least sure for the lowest branches, and can make a real mode imaginary. At ζ = 0 the longitudinal modes have their shift for that direction. Only the lowest and the highest modes are listed, and … stands for the rest.", "The remaining notes are on the crystal's structure and ground state.", "The gap in r²SCAN is typically 20 to 30% too narrow, by our tests."], "values": {"has_imaginary_modes": false, "highest_frequency_cm-1": 978, "optical_frequencies_at_gamma_cm-1": [72, 72, 72, 87, 87, 87, 120, 123, 123, 123, 126, 126, 126, 146, 146, 147, 152, 152, 152, 156, 156, 156, 161, 161, 161, 161, 161, 163, 163, 164, 164, 164, 173, 173, 173, 187, 187, 187, 194, 194, 194, 194, 194, 194, 194, 194, 194, 197, 197, 197, 197, 212, 212, 212, 219, 219, 219, 221, 221, 224, 224, 224, 229, 229, 229, 235, 235, 235, 235, 235, 235, 240, 240, 240, 241, 253, 253, 253, 258, 261, 261, 275, 275, 275, 276, 276, 276, 279, 279, 279, 283, 283, 283, 284, 284, 284, 293, 293, 293, 299, 305, 305, 306, 306, 306, 311, 311, 311, 312, 312, 312, 313, 313, 313, 334, 334, 334, 338, 338, 338, 347, 347, 347, 355, 355, 357, 357, 357, 369, 369, 372, 382, 382, 391, 403, 403, 403, 405, 422, 430, 430, 430, 430, 430, 430, 450, 450, 450, 456, 456, 466, 466, 471, 471, 471, 484, 484, 484, 485, 495, 495, 495, 499, 499, 499, 531, 531, 531, 537, 537, 537, 542, 543, 543, 543, 547, 547, 547, 575, 575, 575, 576, 576, 579, 579, 590, 590, 590, 603, 808, 808, 808, 815, 815, 815, 818, 818, 818, 822, 822, 822, 825, 829, 829, 834, 834, 834, 838, 838, 838, 840, 840, 845, 845, 845, 852, 852, 852, 852, 858, 858, 858, 871, 871, 882, 882, 882, 891, 891, 891, 896, 896, 946, 947, 977, 977, 977], "frequencies_at_zone_boundary_cm-1": {"H": [77, 77, 77, 77, 77, 77, 77, 77, 84, 84, 84, 84, 135, 135, 135, 135, 135, 135, 152, 152, 152, 152, 152, 152, 155, 155, 155, 155, 158, 158, 171, 171, 171, 171, 171, 171, 181, 181, 181, 181, 181, 181, 190, 190, 190, 190, 197, 197, 197, 197, 197, 197, 204, 204, 215, 215, 215, 215, 224, 224, 224, 224, 224, 224, 235, 235, 235, 235, 235, 235, 237, 237, 248, 248, 248, 248, 255, 255, 255, 255, 255, 255, 268, 268, 272, 272, 272, 272, 272, 272, 277, 277, 277, 277, 277, 277, 280, 280, 280, 280, 292, 292, 292, 292, 292, 292, 309, 309, 309, 309, 309, 309, 321, 321, 332, 332, 332, 332, 332, 332, 340, 340, 352, 352, 352, 352, 358, 358, 358, 358, 358, 358, 396, 396, 396, 396, 396, 396, 402, 402, 402, 402, 402, 402, 436, 436, 436, 436, 436, 436, 468, 468, 468, 468, 468, 468, 471, 471, 471, 471, 486, 486, 502, 502, 502, 502, 502, 502, 529, 529, 529, 529, 529, 529, 542, 542, 542, 542, 551, 551, 570, 570, 570, 570, 570, 570, 593, 593, 593, 593, 593, 593, 807, 807, 807, 807, 820, 820, 820, 820, 820, 820, 831, 831, 831, 831, 831, 831, 833, 833, 833, 833, 839, 839, 843, 843, 843, 843, 843, 843, 849, 849, 849, 849, 849, 849, 898, 898, 898, 898, 898, 898, 920, 920, 960, 960, 960, 960, 960, 960]}, "dispersion_cm-1": {"(ζ, 0, 0)": {"ζ = 0": [0, 0, 0, 72, 72, 78, 87, 87, 87, 120, 123, 123, 123, 126, 126, 127, 146, 146, 147, 152, 152, 152, 156, 156, 156, 161, 161, 161, 161, 161, 163, 163, "…", 896, 896, 946, 947, 970, 977, 977, 977], "ζ = 1/2*": [43, 43, 75, 84, 84, 91, 91, 93, 102, 103, 108, 108, 112, 119, 121, 121, 132, 145, 145, 146, "…", 949, 952, 967, 970, 970, 971], "ζ = 1": [77, 77, 77, 77, 77, 77, 77, 77, 84, 84, 84, 84, 135, 135, 135, 135, 135, 135, 151, 151, 151, 151, 151, 151, 155, 155, 155, 155, 158, 158, 171, 171, 171, 171, 171, 171, 181, 181, 181, 181, 181, 181, 190, 190, 190, 190, 197, 197, 197, 197, 197, 197, 204, 204, 215, 215, 215, 215, 224, 224, 224, 224, 224, 224, 235, 235, 235, 235, 235, 235, "…", 843, 843, 843, 843, 843, 843, 849, 849, 849, 849, 849, 849, 898, 898, 898, 898, 898, 898, 920, 920, 960, 960, 960, 960, 960, 960]}, "(ζ, ζ, 0)": {"ζ = 0": [0, 0, 0, 72, 72, 78, 87, 87, 87, 120, 123, 123, 123, 126, 126, 127, 146, 146, 147, 152, 152, 152, 156, 156, 156, 161, 161, 161, 161, 161, 163, 163, "…", 896, 896, 946, 947, 970, 977, 977, 977], "ζ = 1/4*": [31, 46, 65, 74, 82, 84, 89, 90, 94, 113, 114, 118, 122, 125, 125, "…", 950, 965, 970, 977, 978], "ζ = 1/2*": [60, 60, 86, 86, 93, 93, 93, 93, 112, 112, 113, 113, 114, 114, 122, 122, 125, 125, 132, 132, 146, 146, 152, 152, 155, 155, 161, 161, 161, 161, "…", 900, 900, 911, 911, 956, 956, 956, 956, 977, 977]}, "(ζ, ζ, ζ)": {"ζ = 0": [0, 0, 0, 72, 72, 78, 87, 87, 87, 120, 123, 123, 123, 126, 126, 127, 146, 146, 147, 152, 152, 152, 156, 156, 156, 161, 161, 161, 161, 161, 163, 163, "…", 896, 896, 946, 947, 970, 977, 977, 977], "ζ = 1/2*": [87, 87, 87, 87, 93, 93, 93, 93, 113, 113, 113, 113, 116, 116, 116, 116, 127, 127, 127, 127, 139, 139, 139, 139, 163, 163, 163, 163, 166, 166, 166, 166, 173, 173, 173, 173, 179, 179, 179, 179, 187, 187, 187, 187, 196, 196, 196, 196, 205, 205, 205, 205, 208, 208, 208, 208, 215, 215, 215, 215, "…", 854, 854, 854, 854, 873, 873, 873, 873, 884, 884, 884, 884, 933, 933, 933, 933, 971, 971, 971, 971], "ζ = 1": [77, 77, 77, 77, 77, 77, 77, 77, 84, 84, 84, 84, 135, 135, 135, 135, 135, 135, 151, 151, 151, 151, 151, 151, 155, 155, 155, 155, 158, 158, 171, 171, 171, 171, 171, 171, 181, 181, 181, 181, 181, 181, 190, 190, 190, 190, 197, 197, 197, 197, 197, 197, 204, 204, 215, 215, 215, 215, 224, 224, 224, 224, 224, 224, 235, 235, 235, 235, 235, 235, "…", 843, 843, 843, 843, 843, 843, 849, 849, 849, 849, 849, 849, 898, 898, 898, 898, 898, 898, 920, 920, 960, 960, 960, 960, 960, 960]}}, "density_of_states": {"bin_width_cm-1": 50, "percent_of_modes": [0, 3, 6, 11, 12, 11, 9, 5, 5, 7, 6, 5, 0, 0, 0, 0, 12, 5, 1, 2]}, "mean_frequency_cm-1": 420, "mean_frequency_by_element_cm-1": {"Ca": 206, "Y": 205, "Si": 570, "O": 473}, "debye_temperature_of_the_mean_frequency_K": 807, "widest_gap_cm-1": 203, "branch_groups": [{"branches": 192, "range_cm-1": [0, 603], "kinetic_energy_percent": {"O": 58, "Ca": 19, "Y": 12, "Si": 11}}, {"branches": 48, "range_cm-1": [806, 978], "kinetic_energy_percent": {"O": 67, "Si": 33}}], "zero_point_energy_meV_per_atom": 78.2, "vibrational_free_energy_meV_per_atom": {"50 K": 78, "100 K": 77, "200 K": 70, "298 K": 56, "600 K": -20, "1000 K": -175}, "vibrational_entropy_J_per_K_mol_atoms": {"50 K": 0.7, "100 K": 3.5, "200 K": 10.5, "298 K": 16.8, "600 K": 31.0, "1000 K": 42.9}, "isochoric_heat_capacity_J_per_K_mol_atoms": {"50 K": 1.9, "100 K": 6.6, "200 K": 13.7, "298 K": 17.7, "600 K": 22.4, "1000 K": 24.0}, "isochoric_specific_heat_at_298_K_J_per_g_K": 0.616, "mean_on_site_force_constant_N_per_m": {"Ca": 115, "Y": 287, "Si": 676, "O": 264}, "rms_displacement_along_one_axis_at_298_K_Å": {"Ca": 0.085, "Y": 0.068, "Si": 0.064, "O": 0.08}, "rms_displacement_along_one_axis_at_0_K_Å": {"Ca": 0.049, "Y": 0.035, "Si": 0.04, "O": 0.055}}, "structure": {"cell": {"a": 12.546}, "sites": [["Ca", "24c", 0.125, 0, 0.25], ["Y", "16a", 0, 0, 0], ["Si", "24d", 0.375, 0, 0.25], ["O", "96h", 0.0415, 0.0543, 0.6642]], "relaxed_in": "r²SCAN", "starting_structure": "a calculated one from the Materials Project"}, "ground_state": {"method": "r²SCAN", "program": "dft", "energy_above_hull_meV_per_atom": 19, "magnetic_order": "none"}, "notes_on_the_results": {"notes": ["The optical frequencies at Γ are without the shift of the longitudinal modes, which takes none above the highest.", "The zone's boundary is listed only where a wave doubles the cell. The softest mode there has 39% of its kinetic energy on Y, 38% on Ca and 17% on O. Ca moves furthest."]}, "run_times": {"this_property": ["r²SCAN single point, 19 runs: from 9 s (80 atoms, 16 k-points) to 2.6 min (160 atoms, 2×2×2 k-mesh) on 16 vCPUs, summing to 14 min.", "r²SCAN DFPT permittivity and Born charges with their ground state (80 atoms, 3×3×3 k-mesh, further k-points of its own for the field's response): 46 s on 16 vCPUs (Intel Xeon).", "phonopy, phonon spectrum and thermal properties from given force constants (80 atoms): 9 s on 4 vCPUs (AMD EPYC).", "phonopy, phonon density of states from given force constants (80 atoms): 3 s on 4 vCPUs (AMD EPYC).", "phonopy, phonon dispersion from given force constants (80 atoms): 3 s on 4 vCPUs (AMD EPYC).", "Together these used 4.0 vCPU-hours."]}}